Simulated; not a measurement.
{"formula": "Bi6TeO12", "space_group": "R-3", "property": "vacancy", "of": {"defect": "Te vacancy", "charge": 0}, "method": {"name": "r²SCAN supercell, relaxed in a fixed cell", "program": "dft", "known_error": "In 25 pure metals the vacancy's energy was 0.3 eV from the measured one on average and up to 1.1 eV off, and five vacancies other than O's in compounds with a gap were 0.2 to 1.1 eV too low; no alloy or metallic compound was checked, and of magnetic compounds only two oxides, whose O vacancies were 0.3 and 0.9 eV too high."}, "notes": ["It is in a supercell of 76 atoms that repeats every 10.5 Å.", "In the compound the chemical potential of Te is at most its element's, and wherever it is lower, the vacancy costs less by as much.", "Only the neutral defect was calculated, though in a crystal with a gap a charged one may cost less.", "The values leave out spin–orbit coupling.", "The remaining notes are on the crystal's structure and ground state.", "With spin–orbit coupling a gap in r²SCAN is usually too narrow, so it needn't be nearer the real one than the gap without."], "caution": "Some of these results are doubtful; see the notes after them.", "structure": {"cell": {"a": 10.501, "c": 9.341}, "sites": [["Bi", "18f", 0.046, 0.236, 0.6573], ["Te", "3a", 0, 0, 0], ["O", "18f", 0.0413, 0.1704, 0.8846], ["O", "18f", 0.0386, 0.1999, 0.3895]], "relaxed_in": "r²SCAN", "starting_structure": "a calculated one from the Open Quantum Materials Database"}, "values": {"formation_energy_with_its_atom_put_in_its_element_eV": 8.87, "element_as": "trigonal Te (space group P3_121)", "change_of_net_moment_muB": 0.0}, "ground_state": {"method": "r²SCAN", "program": "dft", "energy_above_hull_meV_per_atom": 12, "magnetic_order": "none"}, "notes_on_the_results": {"notes": ["With no atom moved, it would take 16.39 eV in a run without spin, and perhaps far less with spin.", "Relaxing moves the nearest atoms: 6 O by between 0.79 Å inwards and 0.75 Å outwards. That counts only the distance from the site, and the whole move is up to 1.93 Å. The distances that shorten by 0.4 Å or more, to under 3.6 Å, are 2 Bi–O from 2.92 to 2.11 Å, 1 Bi–O from 2.72 to 2.21 Å, 3 Bi–O from 2.93 to 2.34 Å, 2 O–O from 2.80 to 1.43 Å, 2 Bi–O from 4.00 to 3.15 Å, 1 Bi–O from 5.56 to 3.59 Å and 11 more, which may include new bonds.", "The crystal's gap in r²SCAN is 2.91 eV, and the vacancy leaves 2.0 electrons in it, about 0.6 eV above the valence band, and 2.0 empty states in it, about 1.6 eV above the valence band. Further filled levels lie up to about 0.1 eV above the valence band.", "A learned potential (PET-OMat) gave DFT its first guess. It also pushed the atoms around this vacancy to look for other minima, and the lowest that it reached in that way led DFT to the form that counts. Such a search can miss a still lower one. Six further starting structures for DFT had a new bond or two between the vacancy's anions, or one anion moved into the empty site. Those gave no clearly lower form. Also relaxed: the same site from a starting structure with bonded anions, 0.02 eV higher (its largest move is O's 1.91 Å, its shortest new contact is O–O at 1.43 Å and its highest filled level lies about 0.6 eV above the valence band); the same site from a starting structure with an anion in the empty site, 0.11 eV higher (its largest move is O's 1.76 Å, its shortest new contact is O–O at 1.44 Å and its highest filled level lies about 0.8 eV above the valence band); the same site from a starting structure with bonded anions, 0.31 eV higher (its largest move is O's 1.85 Å, its shortest new contact is O–O at 1.41 Å and its highest filled level lies about 0.7 eV above the valence band); the same site from a starting structure with bonded anions, 0.63 eV higher; the same site from a starting structure with bonded anions, 0.83 eV higher; the same site from the undistorted crystal, 1.23 eV higher; the same site from its first guess, 1.58 eV higher.", "The remaining notes are on the crystal's structure and ground state.", "Without spin–orbit coupling, a wide gap in r²SCAN of an oxide of Bi is typically within about 10% of the measured edge of absorption."]}, "run_times": {"this_property": ["The learned potential PET-OMat, relaxations of a supercell with a vacancy (75 atoms, 1 defect position): 77 s on 16 vCPUs (AMD EPYC).", "r²SCAN relaxation in a fixed cell, 13 runs (9 k-points): from 23 s (75 atoms, spin-polarised, 2 steps) to 4.2 min (75 atoms, 28 steps) on 16 vCPUs (AMD EPYC), summing to 22 min.", "r²SCAN single point, 24 runs (75 atoms): from 14 s (9 k-points) to 66 s (9 k-points, spin-polarised) on 16 vCPUs (AMD EPYC), summing to 17 min.", "r²SCAN single point, 2 runs (19 atoms): 12 s (36 k-points) and 12 s (4×4×4 k-mesh) on 4 vCPUs (AMD EPYC).", "Together these used 11 vCPU-hours.", "Its runs, timed or not, include those on the perfect crystal, but not any shared ones behind its element's energy."]}}